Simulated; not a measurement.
{"formula": "MgZrWO6", "space_group": "P4_2nm", "property": "lattice thermal conductivity", "of": {"temperature_K": 600}, "method": {"name": "the phonons' Boltzmann equation with three-phonon, four-phonon and isotope scattering, and wave-like tunnelling between branches, on forces from r²SCAN", "program": "The DFT code, phono3py 4.13 and FourPhonon 1.3, with our own scripts for the force constants", "known_error": "In our tests near 300 K, some in PBEsol, crystals that were too anharmonic for this method or had imaginary modes came out at 0.3 to 4 times the measured value."}, "notes": ["The crystal is taken as perfectly ordered, and any mixing of its elements on one kind of site, as in a solid solution, would usually lower the conductivity, and greatly if their masses differ widely.", "Wavevectors q are in the reciprocal axes of the conventional cell.", "The values leave out spin–orbit coupling.", "The remaining notes are on the crystal's structure and ground state.", "The gap in r²SCAN is typically 20 to 30% too narrow, by our tests."], "caution": "Some of these results are doubtful; see the notes after them.", "structure": {"cell": {"a": 4.75, "c": 9.275}, "sites": [["Mg", "2a", 0, 0, 0], ["Zr", "2a", 0, 0, 0.3316], ["W", "2a", 0, 0, 0.667], ["O", "4c", 0.1906, 0.1906, 0.5149], ["O", "4c", 0.1908, 0.1908, 0.8217], ["O", "4c", 0.2126, 0.2126, 0.1691]], "relaxed_in": "r²SCAN", "starting_structure": "a calculated one from the Alexandria database"}, "values": {"conductivity_W_per_m_K": null}, "ground_state": {"method": "r²SCAN", "program": "dft", "energy_above_hull_meV_per_atom": 73, "magnetic_order": "none"}, "notes_on_the_results": {"notes": ["The conductivity isn't settled, since at 600 K the calculated widths of its phonons are on average 9.1% of their frequencies, and we trust this perturbation theory only up to 8%. The fitted force constants give no imaginary phonon.", "The solution itself came to 2.28 W/(m K), as a mean over directions. That and the figures below may be far off, and count as no values. In our tests, crystals that were too anharmonic mostly came out at 0.4 to 0.9 times their measured conductivities, but CuI at 4 times. The force constants were fitted to the forces in 78 randomly displaced supercells, with Born charges found by perturbation theory with r²SCAN.", "By direction, the solution came to 2.33 W/(m K) in the plane of a and b, and 2.18 along c.", "The heat capacity is 3.28 MJ/(m³ K). In displacements as large as classical thermal motion's, the cubic forces are 20% of the harmonic ones. The strongest bonds set that figure, which says little of a loosely held atom. Over all the modes, most of which carry little heat, the phonons' widths are on average 9.1% of their frequencies. Four-phonon collisions make 22% of the scattering of those that carry the heat.", "Half of the heat is carried by phonons below 79 cm⁻¹, and nine tenths below 251, in a spectrum that reaches 873. Half is carried by free paths of over 4.9 nm, in modes that hold 1.1% of the heat capacity. Half is carried by phonons that are faster than 3.1 km/s, and half by those that live longer than 1.4 ps. These medians follow whichever modes still carry the heat, so more scattering can raise them.", "By frequency, in steps of 50 cm⁻¹ from zero, the shares of the heat are 19, 46, 16, 4, 4, 3 and 2%, with 5% above 350. By branch, counted from the lowest at each wavevector, the first 6 carry 15, 10, 15, 12, 25 and 1%, and the other 48 together 22%.", "These are the 8 modes with the largest shares of the heat on this mesh of 405 wavevectors, each with its number of equivalent wavevectors, its frequency, speed and lifetime, and their joint share: branch 5 at q = (1/9, 0, 1/5), ×8, 71 cm⁻¹, 6.4 km/s, 4.2 ps, 7.6%; branch 1 at q = (1/9, 0, 0), ×4, 28 cm⁻¹, 3.5 km/s, 20 ps, 6.3%; branch 5 at q = (0, 0, 1/5), ×2, 55 cm⁻¹, 7.5 km/s, 9.3 ps, 6.2%; branch 3 at q = (2/9, 1/9, 0), ×8, 58 cm⁻¹, 4.9 km/s, 3.3 ps, 2.7%; branch 1 at q = (1/9, 0, 1/5), ×8, 39 cm⁻¹, 3.1 km/s, 5.2 ps, 2.2%; branch 1 at q = (1/9, 1/9, 0), ×4, 28 cm⁻¹, 2.2 km/s, 17 ps, 1.9%; branch 3 at q = (4/9, 1/3, 1/5), ×16, 81 cm⁻¹, 3.4 km/s, 2.1 ps, 1.5%; branch 5 at q = (2/9, 0, 1/5), ×8, 101 cm⁻¹, 4.7 km/s, 2.0 ps, 1.5%. The modes nearest Γ also stand for the longer waves that the mesh misses, so their shares, and those of the lowest frequencies, depend on the mesh. The four-phonon rates are sampled at random, so the lifetime and share of a mode that is scattered mostly that way can be far off.", "It would be 22% higher without four-phonon scattering, the same with one isotope of each element, and the same by relaxation times, which treat every collision as resisting the flow. Tunnelling between modes gives 38% of it, or 0.88 W/(m K), which is left out of the shares of the heat above. Our own correction for the longest sound waves, which phono3py's mesh samples poorly, gives 8% of the conductivity. In grains of 100 nm, whose walls scatter every phonon, it is 2.10 W/(m K), or 92% as much. That includes 0.88 W/(m K) of tunnelling, which was calculated again with the walls' scattering added to the modes' widths. Of the heat in those grains, tunnelling aside, half is carried below 83 cm⁻¹ and nine tenths below 268, and the lowest three branches carry 39%. With tunnelling, the conductivity within such a grain is 2.18 W/(m K) along a, 2.18 along b and 1.95 along c. Tunnelling isn't calculated again for the mean values without four-phonon scattering and with one isotope of each element, but is held at 0.88 W/(m K).", "By the fitted force constants, the lowest optical mode at Γ is 43 cm⁻¹, moving the atoms mostly perpendicular to c, with 52% of its kinetic energy on W and 46% on Zr; and the lowest mode of the waves that double the cell, at M, is 37 cm⁻¹, moving the atoms mostly perpendicular to c, with 50% of its kinetic energy on Zr and 47% on W. Under 40 cm⁻¹ the fit can be off by tens of cm⁻¹, and can hide a weak instability. A mode can be low because its atoms are heavy, so these shares needn't show which atom is held most loosely.", "At 600 K its phonons are strongly damped. Heat then also shifts their frequencies, which is left out, and can change the value by a third or more.", "A separate calculation of its harmonic spectrum, by frozen waves, found no imaginary mode at its own wavevectors."]}, "run_times": {"this_property": ["Drawing of randomly displaced supercells: 2 s on 4 vCPUs (AMD EPYC).", "r²SCAN single point, 22 runs: from 17 s (54 atoms, 6 k-points) to 23 s (54 atoms, 2×2×2 k-mesh) on 4 vCPUs (AMD EPYC), summing to 7.6 min.", "r²SCAN single point, 60 runs: from 7 s (90 atoms, 4 k-points) to 20 s (90 atoms, 6 k-points) on 16 vCPUs (AMD EPYC), summing to 14 min.", "r²SCAN DFPT permittivity and Born charges with their ground state (18 atoms, 64 k-points, further k-points of its own for the field's response): 13 s on 16 vCPUs (AMD EPYC).", "phono3py and FourPhonon, phonon Boltzmann transport with three-phonon scattering and randomly sampled four-phonon processes, after a fit of force constants to given forces (18 atoms, 405 three-phonon q-points): 3.9 min on 16 vCPUs (AMD EPYC).", "Together these used 5.3 vCPU-hours."]}}